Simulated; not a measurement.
{"formula": "Ca3WO6", "space_group": "R-3", "property": "point defect", "of": {"defect": "N on O's site", "site": ["O", "18f", 0.0261, 0.1773, 0.896]}, "method": {"name": "r²SCAN supercell at one k-point, searched from several starting structures in PBEsol, relaxed in VASP, given its energies by single points in our DFT code, corrected for its size, and set against HSE06's band edges", "program": "VASP 6.6.1 for the supercells' structures, with our DFT code for their energies, our DFT code for the band edges and the permittivity, and pydefect 0.10.1 for the correction", "known_error": "Twenty-four acceptors' levels were 0.26 eV from measured ones on average, and mostly too deep; formation energies were 0.5 eV off for Schottky and Frenkel pairs, nearly all in halides, and a like calculation of neutral oxygen vacancies was 0.8 eV off. All those tests but the oxygen vacancies' had VASP's energies for the supercells, and not our DFT code's. The cells weren't relaxed again in our DFT code, which would usually change the energies only slightly. A capture's relaxation and emission peak are more sensitive to that."}, "notes": ["The remaining notes are on the crystal's structure and ground state.", "In a wide-gap oxide of Ti, V, Nb, Ta, Mo or W, the gap in r²SCAN is typically 0 to 15% below the measured edge of absorption, by our tests."], "caution": "Some of these results are doubtful; see the notes after them.", "values": {"host_band_gap_eV": 4.88, "stable_charges": null, "transition_levels": [{"charges": "+3/+2", "above_valence_band_eV": null, "below_conduction_band_eV": null}, {"charges": "+2/+1", "above_valence_band_eV": null, "below_conduction_band_eV": null}, {"charges": "+1/0", "above_valence_band_eV": null, "below_conduction_band_eV": null}, {"charges": "0/-1", "above_valence_band_eV": 1.95, "below_conduction_band_eV": 2.92}], "formation_energy_with_fermi_level_at_valence_band_top_eV": {"+3": null, "+2": null, "+1": null, "0": 2.68, "-1": 4.63}, "formation_energy_with_fermi_level_in_mid_gap_eV": 2.19, "growth_for_these_energies": {"favours_the_defect": "most", "chemical_potentials_from_elements_at_0_K_eV": {"N": -1.03, "O": -3.79}, "in_equilibrium_with": ["N₂ gas at 1000 K and 1 bar", "elemental W", "solid CaO from the Materials Project"]}, "unpaired_electrons": {"+3": null, "+2": null, "+1": null, "0": 1, "-1": 0}, "capture_of_a_carrier": {"charge_before": 0, "captures": "electron", "zero_phonon_line_eV": 2.92, "relaxation_energy_eV": 1.38, "mean_phonon_energy_meV": 57, "huang_rhys_factor": 24.0, "classical_barrier_to_nonradiative_capture_eV": 0.43, "emission_peak_if_radiative_eV": 1.55, "emission_width_at_300_K_eV": 0.74}}, "structure": {"cell": {"a": 9.358, "c": 10.968}, "sites": [["Ca", "18f", 0.0415, 0.2697, 0.2057], ["W", "3a", 0, 0, 0], ["W", "3b", 0, 0, 0.5], ["O", "18f", 0.0261, 0.1773, 0.896], ["O", "18f", 0.0275, 0.1852, 0.4039]], "relaxed_in": "r²SCAN", "starting_structure": "a calculated one from the Alexandria database"}, "ground_state": {"method": "r²SCAN", "program": "our DFT code", "energy_above_hull_meV_per_atom": 0, "magnetic_order": "none"}, "notes_on_the_results": {"notes": ["Charges from +3 to −1 were calculated, in a supercell of 80 atoms whose images lie 11.0 Å apart. There, at one mean-value k-point, away from Γ, VASP relaxed 20 defect structures with PBEsol, and then, with r²SCAN, the best at each charge that the defect held. A relaxation stops, often at its first step in the second functional, once it is predicted to gain under 4 meV more in the first or 8 meV in the second, and that gain is counted. One that runs out of steps may have up to 50 meV left. The size correction (after Kumagai and Oba) uses a static permittivity of 12.3 to 14.2 by axis. Of two sites it is on the one that is lowest at a charge of −1, by 0.03 eV in PBEsol. Its other charges were started only there, and on another site its levels may differ.", "Aligned by the mean electrostatic potential, HSE06's valence-band top lies 0.71 eV below r²SCAN's, and its conduction-band bottom 0.45 eV above r²SCAN's, whose gap is 3.71 eV with the supercell's settings. These values leave out spin–orbit coupling, which narrows the ground state's gap by 0.07 eV. Unless it is said below, a deep level stays put while those edges move, so its depth changes by that edge's shift.", "The formation energies and levels are from single points in our DFT code with r²SCAN, at the same k-point, on the structures that VASP relaxed: the perfect cell's and the defect's at charges of +3, +2, +1, 0 and −1. The elements' energies are our DFT code's too, as the chemical potentials are. The structures, the spins, the orbitals that decide which states count and the relaxation that follows a capture are VASP's. So are r²SCAN's own gap and band edges above, and the energy by which the perfect crystal traps a carrier, which therefore compares only roughly with the energies here.", "At a charge of −1, it has 1 W at 1.79 Å and 3 Ca at 2.31 to 2.39 Å, where O had 1 W at 1.93 Å and 3 Ca at 2.30 to 2.36 Å. At a charge of 0, with one unpaired electron and 63% of the atoms' spin on one N, it has 1 W at 1.95 Å and 3 Ca at 2.36 to 2.43 Å, where O had 1 W at 1.93 Å and 3 Ca at 2.30 to 2.36 Å. At a charge of +1, it has 1 O at 1.51 Å, 1 W at 1.92 Å and 1 Ca at 2.48 Å, where O had 1 W at 1.93 Å and 3 Ca at 2.30 to 2.36 Å (of which 2 Ca are now 2.62 to 3.67 Å away), and lies 1.2 Å off the site. At a charge of +2, with one unpaired electron and 60% of the atoms' spin on one N, it has 1 O at 1.37 Å, 1 W at 2.04 Å and 1 Ca at 2.54 Å, where O had 1 W at 1.93 Å and 3 Ca at 2.30 to 2.36 Å (of which 2 Ca are now 2.73 to 3.72 Å away), and lies 1.2 Å off the site. At a charge of +3, it has 2 O at 1.40 to 1.52 Å, 1 W at 1.98 Å and 1 Ca at 2.45 Å, where O had 1 W at 1.93 Å and 3 Ca at 2.30 to 2.36 Å (of which 2 Ca are now 3.38 to 3.98 Å away), and lies 1.5 Å off the site.", "At a charge of 0 the defect can capture an electron from the conduction-band bottom, which frees 2.92 eV. The atoms then move, by 3.1 amu^½ Å in mass-weighted distance, and give 1.38 eV to phonons, so the emission peaks at 1.55 eV. Of that relaxation, 0.35 eV is the correction for the cell's size, mostly for the ions' polarisation beyond it. The motion and its forces are only those within the cell. By the forces that set off that motion, the phonons' mean energy is 57 meV, and so the Huang–Rhys factor is 24. That makes the band 0.66 eV wide at half its height in the cold, and 0.74 eV at 300 K. The two states' parabolas cross 0.43 eV up, which is the classical barrier to capture without light. Any error in HSE06's gap passes into these energies. Stiff modes rule the phonons' mean energy, so the Huang–Rhys factor is a lower bound. The electron is taken from its band's edge, though by this method it first traps itself in this crystal, by 0.63 eV, which would lower the zero-phonon line by as much. In our tests in GaN, this method's emission peaks were 0.15 to 0.9 eV too low.", "N₂ and O₂ are taken as no richer than at 1000 K and 1 bar, and all else is at 0 K. With the Fermi level near enough to the valence-band top, or less than 0.25 eV below the conduction-band bottom, its energy is below zero, so it would form until it had pushed the Fermi level back.", "The size correction reaches 1.6 eV, so the energy at a charge of +3 is less sure. By this method, the last hole at a charge of +3 is bound hardly more deeply, if at all, than one that traps itself in the perfect crystal, which gains 0.87 eV with its self-interaction avoided. So it may belong or pass to the host, and that charge may not be stable. The charges +1 and 0 came out stable by no more than this method's error, so they may not all be stable. Only the nearest neighbours are listed, so longer bonds may be left out. In such a compound of W, HSE06's gap may be too wide as well as too narrow, and the levels' depths err with it. The edges' error also passes into the formation energies of charged states, and of those with a shallow or localised carrier.", "With two or more holes, this defect may have a lower structure than the search found, since the atoms around it can then bond or move in more ways than were tried. So the values that this is likeliest to change aren't given, and the others are for the structures that were found."]}, "run_times": {"this_property": ["Our DFT code, r²SCAN single point (20 atoms, 54 k-points): 12 s on 4 vCPUs (AMD EPYC).", "Our DFT code, HSE06 single point with band energies (20 atoms, 3×3×3 k-mesh, bands at 2 k-points): 48 s on 16 vCPUs (AMD EPYC).", "Our DFT code, r²SCAN single point with band energies (20 atoms, 81 k-points, bands at 4 k-points): 12 s on 4 vCPUs (AMD EPYC).", "Our DFT code, r²SCAN DFPT Γ-point phonons, permittivity and Born charges with their ground state (20 atoms, 54 k-points, further k-points of its own for the field's response): 42 s on 16 vCPUs (AMD EPYC).", "pydefect, finite-size charge corrections, 23 runs: 2 to 4 s each on 4 vCPUs (Intel Xeon), summing to 58 s.", "Our DFT code, r²SCAN single point, 6 runs (80 atoms, 1 k-point): from 22 s (charged cell) to 52 s (spin-polarised) on 4 vCPUs (Intel Xeon), summing to 3.5 min.", "Its runs, timed or not, include those on the perfect crystal, and any on an element, but not those behind its hull of competing phases."]}}